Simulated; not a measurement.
{"series": "Loss of NMe3 from MH3(NMe3) as a neutral molecule, in the gas", "what_changes": "the central atom, M", "about": "These values are gathered from the members' own records, and the series may have further members that aren't given here. A pair of members is compared in the methods that have both. The methods disagree on it if two put it in opposite orders, each by more than any stated margin, and it's otherwise too close to tell if one is within that margin. Signs are counted likewise. A percentage is null where the mean size is within the margin. Agreement between methods doesn't show that they're right.", "quantities": [{"quantity": "the reaction's enthalpy at 298 K, in kJ/mol", "methods_and_checks": ["Single points, in Gaussian bases, on PBE0-D3(BJ) structures, with shared vibrational and spin–orbit terms. CCSD(T) is in a triple-zeta basis, with MP2's correction to quadruple zeta. A member may never have been made. The check that follows covers only the members that are marked as within it. On 25 measured binding enthalpies of neutral ligands (mostly CO on transition metals, and amines and ethers on group 13), ωB97M-V is off by a mean of 13 kJ/mol (12%), and misses the marks that were set beforehand."], "members": [{"member": "BH3(NMe3)", "note": "It's within the check.", "ωB97M-V": 154.5, "PBE0-D3(BJ)": 160.6, "r²SCAN-D4": 159.2, "ωB97M(2)": 158.7, "CCSD(T)": 156.0}, {"member": "AlH3(NMe3)", "note": "It's within the check.", "ωB97M-V": 136.2, "PBE0-D3(BJ)": 136.3, "r²SCAN-D4": 139.1, "ωB97M(2)": 137.0, "CCSD(T)": 138.4}, {"member": "GaH3(NMe3)", "note": "It's within the check.", "ωB97M-V": 104.6, "PBE0-D3(BJ)": 103.6, "r²SCAN-D4": 109.5, "ωB97M(2)": 110.3, "CCSD(T)": 112.8}, {"member": "InH3(NMe3)", "note": "It's within the check.", "ωB97M-V": 90.7, "PBE0-D3(BJ)": 86.9, "r²SCAN-D4": 91.5, "ωB97M(2)": 94.7, "CCSD(T)": 95.4}], "agreement": {"margin": 4.0, "all methods": {"on_each_member's_sign": {"agree": 4, "disagree": 0}, "on_each_pair's_order": {"agree": 6, "disagree": 0}}, "PBE0-D3(BJ) against ωB97M-V": {"on_each_member's_sign": {"agree": 4, "disagree": 0}, "on_each_pair's_order": {"agree": 6, "disagree": 0}, "mean_difference": 0.35, "mean_absolute_difference_as_percent_of_the_mean_size": 2.3, "mean_absolute_difference_in_changes_between_members_as_percent_of_their_mean_size": 13.8}, "r²SCAN-D4 against ωB97M-V": {"on_each_member's_sign": {"agree": 4, "disagree": 0}, "on_each_pair's_order": {"agree": 6, "disagree": 0}, "mean_difference": 3.32, "mean_absolute_difference_as_percent_of_the_mean_size": 2.7, "mean_absolute_difference_in_changes_between_members_as_percent_of_their_mean_size": 6.3}, "ωB97M(2) against ωB97M-V": {"on_each_member's_sign": {"agree": 4, "disagree": 0}, "on_each_pair's_order": {"agree": 6, "disagree": 0}, "mean_difference": 3.68, "mean_absolute_difference_as_percent_of_the_mean_size": 3.0, "mean_absolute_difference_in_changes_between_members_as_percent_of_their_mean_size": 6.7}, "CCSD(T) against ωB97M-V": {"on_each_member's_sign": {"agree": 4, "disagree": 0}, "on_each_pair's_order": {"agree": 6, "disagree": 0}, "mean_difference": 4.15, "mean_absolute_difference_as_percent_of_the_mean_size": 3.4, "mean_absolute_difference_in_changes_between_members_as_percent_of_their_mean_size": 10.1}}}, {"quantity": "the length of the bond that breaks, in Å", "methods_and_checks": ["Relaxed in PBE0-D3(BJ), in the DFT code. On 33 measured gas-phase bond lengths, PBE0-D3(BJ) is off by a mean of 0.009 Å (0.5%), and passes the marks that were set beforehand."], "members": [{"member": "BH3(NMe3)", "PBE0-D3(BJ)": 1.63}, {"member": "AlH3(NMe3)", "PBE0-D3(BJ)": 2.051}, {"member": "GaH3(NMe3)", "PBE0-D3(BJ)": 2.137}, {"member": "InH3(NMe3)", "PBE0-D3(BJ)": 2.382}]}]}